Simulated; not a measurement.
{"formula": "LaY2ScSb4", "space_group": "P2/m", "property": "Bader charges", "method": {"name": "r²SCAN+rVV10, with Bader's analysis of the density", "program": "our DFT code", "known_error": "In our tests on over 100 crystals, our DFT code's and VASP's mean charges of an element differed by 0.01 e in the median, and by about 0.3 e at most, in perchlorates, where our DFT code's match a calculation with all the electrons."}, "notes": ["A Bader charge is not an oxidation state: in a salt it's usually smaller, and in an alloy it also counts how the atoms share the space.", "Our own script averages the atoms' charges, and gives any maximum of the density on a bond between two like atoms of a non-metal or metalloid to those atoms.", "Electrons between the atoms, as in an electride, count as an atom's unless the density has a maximum there.", "The values leave out spin–orbit coupling."], "structure": {"cell": {"a": 7.586, "b": 4.39, "c": 7.602, "beta": 109.47}, "sites": [["La", "1a", 0, 0, 0], ["Y", "1f", 0, 0.5, 0.5], ["Y", "1g", 0.5, 0, 0.5], ["Sc", "1e", 0.5, 0.5, 0], ["Sb", "2m", 0.2641, 0, 0.7551], ["Sb", "2n", 0.2639, 0.5, 0.2544]], "relaxed_in": "r²SCAN+rVV10", "starting_structure": "a calculated one from the Alexandria database"}, "values": {"mean_charges_e": {"La": 1.54, "Y": 1.73, "Sc": 1.62, "Sb": -1.66}, "mean_basin_volumes_Å3": {"La": 22.9, "Y": 17.0, "Sc": 13.2, "Sb": 42.1}}, "ground_state": {"method": "r²SCAN+rVV10", "program": "our DFT code", "energy_above_hull_meV_per_atom": 45, "magnetic_order": "none"}, "run_times": {"this_property": ["Our DFT code, r²SCAN+rVV10 single point with Bader charges (8 atoms, 384 k-points): 17 s on 16 vCPUs (AMD EPYC)."]}}